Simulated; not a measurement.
{"formula": "Na2ZnRh2O6", "space_group": "C2/m", "property": "band gap", "method": {"name": "HSE06, without phonons or spin–orbit coupling", "program": "dft", "known_error": "In our one test on a magnet of a 4d or 5d metal HSE06's gap was about 2 eV wider than the measured one, and in 44 magnetic insulators of 3d metals it missed by 0.7 eV on average."}, "notes": ["An atomic sphere holds only a third to three quarters of a 4d or 5d ion's spin.", "Coordinates of k are in the reciprocal axes of the conventional cell.", "The remaining notes are on the crystal's structure and ground state.", "r²SCAN can choose the wrong magnetic order, or give one to a crystal that really has none."], "caution": "Some of these results are doubtful; see the notes after them.", "values": {"band_gap_eV": 1.43, "gap_type": "direct", "valence_top_at": "zone-boundary point k = (0, 1, 0)", "conduction_bottom_at": "zone-boundary point k = (0, 1, 0)", "least_direct_gap_eV": 1.43, "sizes_of_the_largest_moments_within_atomic_spheres_μB": {"Rh": 0.57}}, "structure": {"cell": {"a": 5.284, "b": 9.147, "c": 5.621, "beta": 107.31}, "sites": [["Na", "4g", 0, 0.162, 0], ["Zn", "2c", 0, 0, 0.5], ["Rh", "4h", 0, 0.3322, 0.5], ["O", "4i", 0.267, 0, 0.3152], ["O", "8j", 0.232, 0.181, 0.6967]], "relaxed_in": "r²SCAN", "starting_structure": "a calculated one from the Alexandria database"}, "ground_state": {"method": "r²SCAN", "program": "dft", "energy_above_hull_meV_per_atom": 39, "band_gap_eV": 0.11, "magnetic_order": "ferromagnetic", "kind_of_order_is_decided_in_this_method": false}, "notes_on_the_results": {"notes": ["Both edges belong to the minority spin.", "HSE06 can hold up moments and open a false gap in a compound of a 4d or 5d metal that is really a metal, as many ruthenates and molybdates are.", "The remaining notes are on the crystal's structure and ground state.", "The magnetic order is undecided, since the lowest states are too close to rank with confidence.", "The gap depends on the order: in r²SCAN and on the same k-points, another state, with opposed spins and no net moment, has a gap that is 0.10 eV wider.", "The ground state leaves out spin–orbit coupling, which is strong on Rh, and can change or remove the moments, and with them the order and any gap."]}, "run_times": {"this_property": ["HSE06 single point with band energies, 2 runs (11 atoms, 63 k-points, spin-polarised): 27 s (bands at 6 k-points) and 47 s (bands at 5 k-points) on 16 vCPUs (Intel Xeon)."]}}